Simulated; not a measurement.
{"molecule": "Ge(NH2)2", "what": "The cross section and rate for the ionisation of diamidogermanium by electrons, with its polarisability, in the gas", "formula": "H4GeN2", "ligands": {"NH2": "amido"}, "about": "Each species is calculated as one molecule in vacuum, in its lowest form found. Molecules are chosen to fill series, and some have never been made.", "series": ["The ions of M(NH2)2, in the gas", "The ions of Ge(NH2)X, in the gas", "The ions of GeX2, in the gas", "The ions of GeHₙ(NH2)2, in the gas", "The ions of GeH₂₋ₙ(NH2)ₙ, in the gas", "The ions of GeMeₙ(NH2)2, in the gas", "The ions of GeMe₂₋ₙ(NH2)ₙ, in the gas", "The ions of GeFₙ(NH2)2, in the gas", "The ions of GeF₂₋ₙ(NH2)ₙ, in the gas", "The ions of GeClₙ(NH2)2, in the gas", "The ions of GeCl₂₋ₙ(NH2)ₙ, in the gas", "The ions of Ge(NH2)ₙ, in the gas", "The ions of Ge(NH2)₂₋ₙ(dmamp)ₙ, in the gas"], "method": {"structure": "The lowest form found of the neutral, a singlet, from starts that the learned potential OrbMol-v2 proposed. It was relaxed in ωB97X-D3(BJ), in PySCF.", "cross_section": "The binary-encounter-Bethe (BEB) model of Kim and Rudd (Phys. Rev. A 50, 3954), a formula with no fitted constant, on the binding and kinetic energies of Hartree–Fock orbitals from PySCF 2.15.1. Those are in def2-TZVP. The level with the largest share (96%) of the orbital that ωB97X-D3(BJ)'s ion lacks is moved to ωB97M-V's vertical ionisation energy, as is any that lies above that, and the others keep Hartree–Fock's energies, which are often too deep. The rates depend strongly on those levels, so they're rougher than the peak. It's the total over all the ions that a collision gives, but leaves out excitation followed by autoionisation. Orbitals of like energies are listed together. Atoms beyond Ne have that basis uncontracted, and SBKJC core potentials, after Huo and Kim (Chem. Phys. Lett. 319, 576). Ionisation from those cores is left out.", "on_G₀W₀'s_levels": "The same sum, on ωB97X-D3(BJ)'s orbitals in that basis, with their binding energies from PySCF's G₀W₀ (density-fitted, by analytic continuation), and with no level moved. Each estimates a band of the photoelectron spectrum, without spin–orbit coupling, though beyond about 20 eV a real band often breaks up into satellites. Levels that DFT puts deeper than 40 eV only keep DFT's energies, and are marked so. A level's make-up is Löwdin's, in the free atoms' orbitals.", "dipole_and_polarisability": "ωB97M-V without its VV10 term, in PySCF, with all electrons in x2c-TZVPPall and diffuse functions. The polarisability is the electronic part alone, from the dipole in small static fields."}, "checks_against_measurements": ["On 13 measured peak cross sections of main-group molecules (etchants, CO2 and halides of Si, Ga, Ge and Sn), BEB on Hartree–Fock's levels is off by a mean of 1.54 Å² (20.6%), and it misses the limits that were set beforehand (20% in values, 50% in their differences, and 85% of those with the right sign). Its mean signed error is -9.8%, and its largest is 3.71 Å². Its differences between related molecules are 38% off, and 10 of the 11 that are clearly not zero have the right sign. On those 13, BEB on G₀W₀'s levels is off by 22.7%, and misses the limits too. On 7 more (alcohols, oxides of nitrogen and C2H2), which are too few to judge, the two are off by 12.5% and 20.6%, or 16.1% and 19.5% with a rough value for SiMe4.", "The rates, and the cross sections away from the peak, aren't checked.", "On 240 measured photoelectron bands up to 20 eV, of 50 small closed-shell molecules with no metal (matched in order), G₀W₀ is off by a mean of 0.24 eV (1.6%) and at most 1.0 eV, which passes the limit of 3% that was set beforehand. On 58 measured first bands of closed shells, many with heavy atoms, G₀W₀ is off by a mean of 0.15 eV (1.3%) and at most 0.5 eV, which passes the limit of 3% that was set beforehand. Radicals' aren't checked.", "On 16 measured polarisabilities (of hydrides, halides, three metallocenes and OsO4), ωB97M-V is off by a mean of 0.31 Å³ (3.6%), which passes the limit of 6% that was set beforehand, as do its trends. It had no case like this one, so this counts as unchecked."], "doubts": ["Some of these results are doubtful; see the notes after them."], "vertical_ionisation_energy_eV": {"ωB97M-V": 9.28, "PBE0-D3(BJ)": 9.03, "r²SCAN-D4": 8.9, "B2GP-PLYP-D3(BJ)": 9.24, "CCSD(T)": 9.42}, "Hartree–Fock_orbitals_[binding_eV,kinetic_eV,electrons]": [[9.4, 19.9, 2, "moved to the ionisation energy"], [10.3, 41.0, 2], [11.6, 34.1, 2], [14.4, 39.7, 2], [17.2, 36.0, 2], [17.9, 33.6, 2], [18.7, 26.0, 2], [29.8, 50.3, 2], [30.7, 46.5, 2], [422.6, 601.9, 4]], "BEB_cross_section_Å²": {"10 eV": 0.147, "12 eV": 0.794, "15 eV": 1.95, "20 eV": 3.76, "30 eV": 6.35, "50 eV": 8.34, "70 eV": 8.67, "100 eV": 8.32, "200 eV": 6.48, "500 eV": 3.75, "1000 eV": 2.26}, "its_peak": {"eV": 69, "Å²": 8.67}, "BEB_rate_coefficient_for_Maxwellian_electrons_m³_per_s": {"kT = 2 eV": {"value": 3.7e-16, "with_the_methods'_highest_and_lowest_ionisation_energies": [3.5e-16, 4.4e-16]}, "kT = 3 eV": {"value": 2.6e-15, "with_the_methods'_highest_and_lowest_ionisation_energies": [2.5e-15, 2.9e-15]}, "kT = 5 eV": {"value": 1.5e-14, "with_the_methods'_highest_and_lowest_ionisation_energies": [1.4e-14, 1.6e-14]}, "kT = 10 eV": {"value": 6.7e-14, "with_the_methods'_highest_and_lowest_ionisation_energies": [6.6e-14, 7e-14]}}, "on_G₀W₀'s_levels": {"G₀W₀_levels_[binding_eV,kinetic_eV,electrons,make-up]": [[9.4, 22.3, 2, "39% Ge 4p, 38% Ge 4s"], [9.4, 42.5, 2, "100% N 2p"], [10.6, 33.6, 2, "81% N 2p"], [13.4, 40.8, 2, "73% N 2p"], [16.2, 36.7, 2, "65% N 2p, 31% H 1s"], [16.8, 34.2, 2, "65% N 2p, 31% H 1s"], [17.3, 25.2, 2, "57% N 2p, 34% Ge 4s"], [25.9, 51.2, 2, "63% N 2s, 28% H 1s"], [26.6, 46.8, 2, "60% N 2s, 26% H 1s"], [391.3, 601.4, 4, "100% N 1s", "DFT's"]], "BEB_cross_section_Å²": {"10 eV": 0.204, "12 eV": 1.01, "15 eV": 2.3, "20 eV": 4.36, "30 eV": 7.17, "50 eV": 9.26, "70 eV": 9.56, "100 eV": 9.13, "200 eV": 7.07, "500 eV": 4.08, "1000 eV": 2.45}, "its_peak": {"eV": 68, "Å²": 9.56}, "BEB_rate_coefficient_for_Maxwellian_electrons_m³_per_s": {"kT = 2 eV": 4.5e-16, "kT = 3 eV": 3.1e-15, "kT = 5 eV": 1.7e-14, "kT = 10 eV": 7.6e-14}, "agreement": "Its first level, at 9.35 eV, is 1% above ωB97M-V's vertical ionisation energy. Its peak is 10% above that on Hartree–Fock's levels, and its rate at kT = 3 eV is 19% above theirs."}, "in_ωB97M-V": {"dipole_moment_D": 1.15, "mean_polarisability_Å³": 7.87}, "atoms_in_ωB97X-D3(BJ)_Å": "Ge 0.000 0.000 0.000; N 0.803 -1.571 -0.471; H 1.738 -1.681 -0.833; H 0.318 -2.449 -0.389; N 1.400 1.102 -0.403; H 1.335 2.097 -0.269; H 2.297 0.821 -0.768", "notes_on_the_results": {"doubts": ["In ωB97M-V, Ge(NH2)2⁺ at the neutral's structure slid away from the electronic state that it started in."]}, "run_times": ["ωB97X-D3(BJ) relaxations of a neutral species, with its vibrations, and its single points in four functionals and with spin–orbit coupling, and its ions at that structure, its Hartree–Fock orbitals and its dipole in small fields, in PySCF (7 atoms): 187 s on 4 vCPUs (AMD EPYC).", "ωB97X-D3(BJ) single points of a neutral and its cation, with the neutral's Hartree–Fock orbitals and G0W0 levels, in PySCF (7 atoms): 19 s on 4 vCPUs (AMD EPYC)."]}